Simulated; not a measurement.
{"formula": "AuBS2", "space_group": "C2/c", "property": "effective masses", "method": {"name": "r²SCAN+rVV10 without spin–orbit coupling or phonons, as the bare bands' conductivity masses, averaged over each edge's carriers at 300 K", "program": "The DFT code and BoltzTraP2 26.3.1", "known_error": "In our tests against HSE06 with spin–orbit coupling, r²SCAN's mean masses were 8% off for the electrons of 12 semiconductors and 13% off for the holes of nine, which were mostly too light."}, "notes": ["A carrier's mass is the harmonic mean over directions.", "The distance to the next band is the least at one k-point, among the states within 0.1 eV of the edge.", "Spin–orbit coupling on its heavy atoms can change the masses markedly.", "Coordinates of k are in the reciprocal axes of the conventional cell.", "The remaining notes are on the crystal's structure and ground state.", "The gap in r²SCAN+rVV10 is typically 20 to 30% too narrow, by our tests."], "values": {"electron_mass_mₑ": 1.4, "electron_masses_by_direction_mₑ": {"at 5° from [10−1]": 0.88, "along b": 1.7, "at 14° from [101]": 2.5}, "electron_mass_within_layers_mₑ": 1.3, "electron_density_of_states_mass_mₑ": 3.1, "effective_density_of_conduction_states_at_300_K_per_cm3": 1.4e+20, "conduction_bottom_at": "zone-boundary point k = (0.5, 0.5, −0.5)", "distance_to_the_next_conduction_band_eV": 0.52, "hole_mass_mₑ": 0.69, "hole_masses_by_direction_mₑ": {"along c": 0.45, "normal to the bc plane": 0.72, "along b": 1.4}, "hole_mass_within_layers_mₑ": 0.55, "hole_density_of_states_mass_mₑ": 1.2, "effective_density_of_valence_states_at_300_K_per_cm3": 3.3e+19, "valence_top_at": "near k = (0.51, 0, 0.07)", "distance_to_the_next_valence_band_eV": 0.95}, "structure": {"cell": {"a": 7.129, "b": 9.767, "c": 5.203, "beta": 113.86}, "sites": [["Au", "4e", 0, 0.0742, 0.25], ["B", "4e", 0, 0.4957, 0.25], ["S", "8f", 0.1489, 0.3944, 0.5882]], "relaxed_in": "r²SCAN+rVV10", "starting_structure": "a calculated one from the Alexandria database"}, "ground_state": {"method": "r²SCAN+rVV10", "program": "dft", "energy_above_hull_meV_per_atom": 74, "magnetic_order": "none"}, "run_times": {"this_property": ["r²SCAN+rVV10 single point with band energies, 5 runs (8 atoms, 60 k-points): from 6 s (bands at 109 k-points) to 12 s (bands at 320 k-points) on 16 vCPUs (AMD EPYC), summing to 43 s.", "r²SCAN+rVV10 single point with band energies (8 atoms, 60 k-points, bands at 1 k-point): 7 s on 4 vCPUs (AMD EPYC).", "BoltzTraP2, band interpolation and Boltzmann transport (8 atoms, 3 bands, 610 irreducible k-points): 8 s on 4 vCPUs (Intel Xeon).", "Together these used 12 vCPU-minutes."]}}